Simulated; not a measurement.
{"formula": "Sb2O5", "space_group": "Cmmm", "property": "spin–orbit splittings at the band edges", "method": {"name": "r²SCAN with spin–orbit coupling", "program": "dft", "known_error": "In our tests on 11 semiconductors with no atom heavier than tellurium, r²SCAN's split-off energies were typically 5% under the measured ones (in Carrier and Wei, arXiv:cond-mat/0403409), while its gaps are usually too narrow, and its spin splittings have had only one test against measurement (Sakano et al., arXiv:1205.3005)."}, "notes": ["The bands, and so the gap, were made self-consistent with spin–orbit coupling, with no atom moved.", "The crystal has an inversion, which with time reversal keeps every level twofold, so no band's spins are split.", "Coordinates of k are in the reciprocal axes of the conventional cell."], "caution": "The crystal's structure or ground state is in some doubt; see the notes after the results.", "structure": {"cell": {"a": 3.906, "b": 12.808, "c": 3.787}, "sites": [["Sb", "4i", 0, 0.1479, 0], ["O", "2a", 0, 0, 0], ["O", "4i", 0, 0.3124, 0], ["O", "4j", 0, 0.1523, 0.5]], "relaxed_in": "r²SCAN", "starting_structure": "a calculated one from the Materials Project"}, "values": {"r²SCAN_gap_without_the_coupling_eV": 0.26, "r²SCAN_gap_with_the_coupling_eV": 0.27, "valence_top_at": "near k = (0.44, 0, 0.5)", "conduction_bottom_at": "Γ", "valence_spin_splitting_meV": 0, "valence_spin_splitting_coefficient_α_eV_Å": 0, "conduction_spin_splitting_meV": 0, "conduction_spin_splitting_coefficient_α_eV_Å": 0}, "measured": ["Measured on Sb2O5 (phase not stated): band gap 3.0 eV (anodic passive film on the metal)."], "ground_state": {"method": "r²SCAN", "program": "dft", "energy_above_hull_meV_per_atom": 90, "magnetic_order": "none"}, "notes_on_the_results": {"notes": ["Without the coupling, neither edge is a threefold level that lies clear of the other bands, so no split-off energy is given.", "The remaining notes are on the crystal's structure and ground state.", "The crystal's relaxation began in space group Pmmn with 14 atoms in the primitive cell, and ended within 0.03 Å of the higher symmetry of space group Cmmm.", "The crystal lies 90 meV per atom above another structure of this formula, a measured one (COD 9011205) in space group C2/c.", "In r²SCAN, a gap as narrow as this crystal's is often half the real one, or less."]}, "run_times": {"this_property": ["r²SCAN+SOC single point with band energies (7 atoms, 189 k-points, with a search for the band edges over many further k-points): 7 s on 16 vCPUs (AMD EPYC)."]}}